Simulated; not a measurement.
{"formula": "Ga0.933Ru0.067As", "space_group": "F-43m", "property": "random alloy", "of": {"alloy": "Ga1-xRuxAs", "x": 0.067}, "method": {"name": "r²SCAN on a special quasirandom cell of 60 atoms, at 0 K and without the entropy of mixing; the gap is HSE06's without spin–orbit coupling, from that cell's highest filled level to its lowest empty one", "program": "The DFT code, and icet 4.0 for the arrangement", "known_error": "In our tests on 13 compounds of Ru, Rh or Os without moments, to which it gave under 2.3 eV, HSE06's gap was always wider than the measured one, by 0.35 eV on average."}, "notes": ["The gap is that of one small arrangement, whose outermost levels may lie on a few atoms, so it can differ in a larger cell.", "In our tests two codes' mixing energies differed by up to 1.3 meV per atom, which here would be 0.04 eV in the interaction parameter.", "The cell holds only 2 Ru atoms, so it is a rough stand-in for a random alloy.", "The distances are means over each shared site's 4 nearest atoms."], "caution": "Some of these results are doubtful; see the notes after them.", "structure": {"cell": {"a": 5.657}, "sites": [[{"Ga": 0.933, "Ru": 0.067}, "4a", 0, 0, 0], ["As", "4c", 0.25, 0.25, 0.25]], "relaxed_in": "r²SCAN", "starting_structure": "one between the relaxed GaAs and RuAs, both begun in the structure of GaAs, which is a measured one from the Crystallography Open Database"}, "values": {"band_gap_eV": 0.85, "mixing_energy_meV_per_atom": 30.4, "interaction_parameter_eV_per_shared_site": 0.978, "formation_energy_eV_per_atom": -0.389, "net_spin_moment_μB_per_atom": 0.0, "density_g_per_cm3": 5.39, "volume_Å3_per_atom": 22.62, "volume_above_vegards_law_percent": 0.3, "mean_nearest_neighbour_distances_Å": {"Ga–As": 2.46, "Ru–As": 2.36}}, "ground_state": {"method": "r²SCAN", "program": "dft", "energy_above_hull_meV_per_atom": 64}, "notes_on_the_results": {"notes": ["By a learned potential, RuAs would distort in this structure and gain 176 meV per atom. Its energy and volume leave that out, while the alloy's cell was free to distort, so the mixing energy may be too low, and the departure from Vegard's law may be the distortion's.", "Among measured and predicted phases the hull is of GaAs (F-43m), RuAs2 (Pnnm) and RuGa2 (Fddd), and lies 34 meV per atom below the end members in this structure, from which the mixing energy is taken.", "Neither end member was found to have moments, and the cell was started with parallel spins on Ru. Another cell, which was started without spin, gave a mixing energy of 30.4 meV per atom, at x = 0.0667. No other start was tried, so a lower state may exist.", "The cell ended with next to no moment.", "The structure is the supercell's average, in GaAs's symmetry, and the atoms lie up to 0.19 Å from its sites. A learned potential took the relaxation's first steps, and DFT finished it.", "The formation energy is relative to α-Ga, hcp Ru and black As (not its usual form)."]}, "run_times": {"this_property": ["r²SCAN single point, 2 runs (2 atoms): 4 s (9×9×9 k-mesh) and 11 s (6×6×6 k-mesh, spin-polarised) on 4 vCPUs (Intel Xeon).", "r²SCAN relaxation (2 atoms, 7×7×7 k-mesh, 4 steps): 10 s on 4 vCPUs (Intel Xeon).", "r²SCAN single point with band energies, 2 runs (2 atoms, 8×8×8 k-mesh): 6 s (bands at 2 k-points) and 14 s (bands at 96 k-points) on 4 vCPUs (Intel Xeon).", "The learned potential PET-MAD, first guess at the structure, which DFT may not use (2 atoms): 10 s on 4 vCPUs (AMD EPYC).", "r²SCAN single point, 9 runs: from 4 s (2 atoms, 11×11×11 k-mesh, light settings) to 25 s (4 atoms, 864 k-points, spin-polarised, light settings) on 4 vCPUs, summing to 94 s.", "r²SCAN single point, 2 runs (60 atoms, 96 k-points): 7.2 to 7.9 min each on 16 vCPUs (Intel Xeon).", "r²SCAN relaxation, 5 runs (2 atoms): from 4 s (1,024 k-points, 2 steps) to 9 s (17×17×17 k-mesh, 4 steps) on 4 vCPUs (AMD EPYC), summing to 33 s.", "r²SCAN relaxation, 3 runs (60 atoms, 36 k-points, 6 steps): from 8.5 min to 16 min (spin-polarised) on 16 vCPUs (Intel Xeon), summing to 40 min.", "r²SCAN single point with band energies (2 atoms, 10×10×10 k-mesh, bands at 177 k-points): 11 s on 4 vCPUs (Intel Xeon).", "r²SCAN single point with band energies, 3 runs (60 atoms, 3×3×3 k-mesh): from 7.2 min (bands at 45 k-points) to 12 min (bands at 88 k-points) on 16 vCPUs (Intel Xeon), summing to 29 min.", "The learned potential PET-OMat, relaxations of the shaken end members, with the choice of their supercell (60 atoms): 50 s on 4 vCPUs (Intel Xeon).", "icet and the learned potential PET-OMat, search for a special quasirandom structure, and its relaxation to start DFT from (60 atoms): 21 s on 4 vCPUs (Intel Xeon).", "HSE06 single point with band energies (60 atoms, 8 k-points, bands at 3 k-points): 6.9 min on 32 vCPUs (Intel Xeon).", "Together these used 27 vCPU-hours.", "Its runs, timed or not, include those on its pure end members."]}}